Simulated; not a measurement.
{"formula": "C19H17NaO19Zn3", "space_group": "P1", "property": "electric field gradients and quadrupole couplings", "method": {"name": "r²SCAN+rVV10", "program": "dft", "known_error": "In our tests on 74 crystals, 83 quadrupole couplings of various elements lay typically 10% from the measured ones, and within 25% four times in five, though small ones can be far off."}, "notes": ["The gradients are for atoms at rest. Vzz is the tensor's principal value of largest size. A coupling is the size of eQVzz/h, for the isotope's tabulated quadrupole moment Q (Stone, IAEA, INDC(NDS)-0833, 2021). A site's number counts its element's sites in the structure's order.", "Our tests had no ²H. Where water or a CH₃, NH₃ or NH₄ group turns, a measured coupling is an average, and can be far smaller.", "The remaining notes are on the crystal's structure and ground state.", "The gap in r²SCAN+rVV10 is typically 20 to 30% too narrow, by our tests."], "caution": "Some of these results are doubtful; see the notes after them.", "structure": {"cell": {"a": 7.628, "b": 9.357, "c": 9.714, "alpha": 61.25, "beta": 70.83, "gamma": 79.39}, "sites": [["Na", "1a", -0.0013, -0.0005, 0.0017], ["Zn", "1a", 0.2435, 0.3096, 0.8542], ["Zn", "1a", 0.4752, 0.5108, 0.4943], ["Zn", "1a", 0.7289, 0.7114, 0.1339], ["H", "1a", 0.0384, 0.6478, 0.1925], ["H", "1a", 0.0797, 0.6605, 0.0126], ["H", "1a", 0.1432, 0.4992, 0.4191], ["H", "1a", 0.1686, 0.781, 0.4266], ["H", "1a", 0.2392, 0.885, 0.7882], ["H", "1a", 0.2873, 0.2662, 0.3008], ["H", "1a", 0.3587, 0.5321, 0.0046], ["H", "1a", 0.3456, 0.7843, 0.2094], ["H", "1a", 0.3991, 0.6228, 0.1881], ["H", "1a", 0.5399, 0.6048, -0.0192], ["H", "1a", 0.6134, 0.2864, 0.9163], ["H", "1a", 0.6912, 0.7455, 0.6782], ["H", "1a", 0.7147, 0.1432, 0.2042], ["H", "1a", 0.7905, 0.2269, 0.5778], ["H", "1a", 0.9048, 0.3366, 1.0098], ["H", "1a", 0.9316, 0.52, 0.4793], ["H", "1a", 0.9102, 0.3383, 0.8423], ["C", "1a", 0.1972, 0.8673, 0.4602], ["C", "1a", 0.2051, 0.6372, 0.7298], ["C", "1a", 0.2047, 0.8143, 0.6189], ["C", "1a", 0.23, 0.0288, 0.3451], ["C", "1a", 0.2401, 0.0785, 0.1718], ["C", "1a", 0.2304, 0.9261, 0.6657], ["C", "1a", 0.2537, 0.0901, 0.5526], ["C", "1a", 0.2589, 0.1407, 0.3912], ["C", "1a", 0.2804, 0.2084, 0.6047], ["C", "1a", 0.6497, 0.3477, 0.7816], ["C", "1a", 0.6676, 0.8198, 0.3793], ["C", "1a", 0.7038, 0.9323, 0.4346], ["C", "1a", 0.7093, 0.8741, 0.5949], ["C", "1a", 0.7255, 0.0975, 0.3269], ["C", "1a", 0.7426, 0.9801, 0.6459], ["C", "1a", 0.7515, 0.2047, 0.3794], ["C", "1a", 0.7623, 0.3817, 0.266], ["C", "1a", 0.7549, 0.9207, 0.8156], ["C", "1a", 0.7638, 0.1454, 0.5378], ["O", "1a", 0.0168, 0.7143, 0.0825], ["O", "1a", 0.0384, 0.5682, 0.3853], ["O", "1a", 0.1961, 0.5827, 0.8772], ["O", "1a", 0.2216, 0.9732, 0.1328], ["O", "1a", 0.2217, 0.5404, 0.6664], ["O", "1a", 0.2442, 0.1616, 0.7561], ["O", "1a", 0.2686, 0.2283, 0.073], ["O", "1a", 0.3367, 0.3488, 0.4934], ["O", "1a", 0.4216, 0.6818, 0.2426], ["O", "1a", 0.4398, 0.533, 0.0632], ["O", "1a", 0.5218, 0.3534, 0.7212], ["O", "1a", 0.588, 0.6897, 0.4881], ["O", "1a", 0.7137, 0.4828, 0.3287], ["O", "1a", 0.7038, 0.7739, 0.9184], ["O", "1a", 0.7185, 0.8639, 0.2267], ["O", "1a", 0.806, 0.4045, 0.7012], ["O", "1a", 0.8157, 0.4337, 0.1158], ["O", "1a", 0.8126, 0.0111, 0.8507], ["O", "1a", 0.9606, 0.2807, 0.9394]], "relaxed_in": "r²SCAN+rVV10", "starting_structure": "a measured one from the Crystallography Open Database"}, "values": {"sites": {"Na": {"Vzz_1e21_V_per_m2": 1.1, "asymmetry": 0.56, "Vzz_axis": "at 79° to its shortest bond (to O)", "isotope": "23Na", "quadrupole_coupling_size_MHz": 2.77, "highest_NQR_line_MHz": 1.46}, "Zn1": {"Vzz_1e21_V_per_m2": 4.83, "asymmetry": 0.53, "isotope": "67Zn", "quadrupole_coupling_size_MHz": 14.2, "highest_NQR_line_MHz": 4.07}, "Zn2": {"Vzz_1e21_V_per_m2": -5.18, "asymmetry": 0.69, "isotope": "67Zn", "quadrupole_coupling_size_MHz": 15.3, "highest_NQR_line_MHz": 4.26}, "Zn3": {"Vzz_1e21_V_per_m2": -4.73, "asymmetry": 0.29, "isotope": "67Zn", "quadrupole_coupling_size_MHz": 13.9, "highest_NQR_line_MHz": 4.12}, "H1": {"Vzz_1e21_V_per_m2": 2.76, "asymmetry": 0.12, "isotope": "2H", "quadrupole_coupling_size_MHz": 0.191, "highest_NQR_line_MHz": 0.149}, "H2": {"Vzz_1e21_V_per_m2": 3.22, "asymmetry": 0.11, "isotope": "2H", "quadrupole_coupling_size_MHz": 0.222, "highest_NQR_line_MHz": 0.173}, "H3": {"Vzz_1e21_V_per_m2": 3.92, "asymmetry": 0.13, "isotope": "2H", "quadrupole_coupling_size_MHz": 0.271, "highest_NQR_line_MHz": 0.212}, "H4": {"Vzz_1e21_V_per_m2": 2.76, "asymmetry": 0.03, "isotope": "2H", "quadrupole_coupling_size_MHz": 0.191, "highest_NQR_line_MHz": 0.144}, "H5": {"Vzz_1e21_V_per_m2": 2.86, "asymmetry": 0.03, "isotope": "2H", "quadrupole_coupling_size_MHz": 0.198, "highest_NQR_line_MHz": 0.15}, "H6": {"Vzz_1e21_V_per_m2": 2.79, "asymmetry": 0.02, "isotope": "2H", "quadrupole_coupling_size_MHz": 0.193, "highest_NQR_line_MHz": 0.145}, "H7": {"Vzz_1e21_V_per_m2": 3.88, "asymmetry": 0.12, "isotope": "2H", "quadrupole_coupling_size_MHz": 0.268, "highest_NQR_line_MHz": 0.209}, "H8": {"Vzz_1e21_V_per_m2": 3.06, "asymmetry": 0.12, "isotope": "2H", "quadrupole_coupling_size_MHz": 0.212, "highest_NQR_line_MHz": 0.165}, "H9": {"Vzz_1e21_V_per_m2": 2.88, "asymmetry": 0.11, "isotope": "2H", "quadrupole_coupling_size_MHz": 0.199, "highest_NQR_line_MHz": 0.154}, "H10": {"Vzz_1e21_V_per_m2": 3.84, "asymmetry": 0.14, "isotope": "2H", "quadrupole_coupling_size_MHz": 0.266, "highest_NQR_line_MHz": 0.208}, "H11": {"Vzz_1e21_V_per_m2": 2.5, "asymmetry": 0.07, "isotope": "2H", "quadrupole_coupling_size_MHz": 0.173, "highest_NQR_line_MHz": 0.132}, "H12": {"Vzz_1e21_V_per_m2": 2.86, "asymmetry": 0.03, "isotope": "2H", "quadrupole_coupling_size_MHz": 0.198, "highest_NQR_line_MHz": 0.15}, "H13": {"Vzz_1e21_V_per_m2": 2.85, "asymmetry": 0.04, "isotope": "2H", "quadrupole_coupling_size_MHz": 0.197, "highest_NQR_line_MHz": 0.15}, "H14": {"Vzz_1e21_V_per_m2": 2.83, "asymmetry": 0.03, "isotope": "2H", "quadrupole_coupling_size_MHz": 0.195, "highest_NQR_line_MHz": 0.148}, "H15": {"Vzz_1e21_V_per_m2": 2.74, "asymmetry": 0.11, "isotope": "2H", "quadrupole_coupling_size_MHz": 0.19, "highest_NQR_line_MHz": 0.147}, "H16": {"Vzz_1e21_V_per_m2": 3.67, "asymmetry": 0.13, "isotope": "2H", "quadrupole_coupling_size_MHz": 0.254, "highest_NQR_line_MHz": 0.199}, "H17": {"Vzz_1e21_V_per_m2": 2.66, "asymmetry": 0.11, "isotope": "2H", "quadrupole_coupling_size_MHz": 0.184, "highest_NQR_line_MHz": 0.143}, "C1": {"Vzz_1e21_V_per_m2": 4.11, "asymmetry": 0.1}, "C2": {"Vzz_1e21_V_per_m2": 3.85, "asymmetry": 0.48}, "C3": {"Vzz_1e21_V_per_m2": 2.18, "asymmetry": 0.57}, "C4": {"Vzz_1e21_V_per_m2": 2.44, "asymmetry": 0.41}, "C5": {"Vzz_1e21_V_per_m2": 3.82, "asymmetry": 0.36}, "C6": {"Vzz_1e21_V_per_m2": 3.78, "asymmetry": 0.02}, "C7": {"Vzz_1e21_V_per_m2": 2.18, "asymmetry": 0.55}, "C8": {"Vzz_1e21_V_per_m2": 4.11, "asymmetry": 0.13}, "C9": {"Vzz_1e21_V_per_m2": 3.82, "asymmetry": 0.51}, "C10": {"Vzz_1e21_V_per_m2": 4.18, "asymmetry": 0.59}, "C11": {"Vzz_1e21_V_per_m2": 3.75, "asymmetry": 0.49}, "C12": {"Vzz_1e21_V_per_m2": 2.26, "asymmetry": 0.52}, "C13": {"Vzz_1e21_V_per_m2": 3.79, "asymmetry": 0.06}, "C14": {"Vzz_1e21_V_per_m2": 3.65, "asymmetry": 0.04}, "C15": {"Vzz_1e21_V_per_m2": 2.46, "asymmetry": 0.41}, "C16": {"Vzz_1e21_V_per_m2": 2.2, "asymmetry": 0.57}, "C17": {"Vzz_1e21_V_per_m2": 3.71, "asymmetry": 0.57}, "C18": {"Vzz_1e21_V_per_m2": 3.66, "asymmetry": 0.45}, "C19": {"Vzz_1e21_V_per_m2": 3.95, "asymmetry": 0.12}, "O1": {"Vzz_1e21_V_per_m2": -10.9, "asymmetry": 0.91, "isotope": "17O", "quadrupole_coupling_size_MHz": 6.74, "highest_NQR_line_MHz": 1.81}, "O2": {"Vzz_1e21_V_per_m2": -14.5, "asymmetry": 0.73, "isotope": "17O", "quadrupole_coupling_size_MHz": 8.97, "highest_NQR_line_MHz": 2.48}, "O3": {"Vzz_1e21_V_per_m2": -13.0, "asymmetry": 0.48, "isotope": "17O", "quadrupole_coupling_size_MHz": 8.03, "highest_NQR_line_MHz": 2.32}, "O4": {"Vzz_1e21_V_per_m2": -13.2, "asymmetry": 0.49, "isotope": "17O", "quadrupole_coupling_size_MHz": 8.19, "highest_NQR_line_MHz": 2.35}, "O5": {"Vzz_1e21_V_per_m2": 10.5, "asymmetry": 0.93, "isotope": "17O", "quadrupole_coupling_size_MHz": 6.5, "highest_NQR_line_MHz": 1.74}, "O6": {"Vzz_1e21_V_per_m2": -11.3, "asymmetry": 0.81, "isotope": "17O", "quadrupole_coupling_size_MHz": 7.02, "highest_NQR_line_MHz": 1.92}, "O7": {"Vzz_1e21_V_per_m2": -10.5, "asymmetry": 0.96, "isotope": "17O", "quadrupole_coupling_size_MHz": 6.49, "highest_NQR_line_MHz": 1.73}, "O8": {"Vzz_1e21_V_per_m2": -12.4, "asymmetry": 0.83, "isotope": "17O", "quadrupole_coupling_size_MHz": 7.67, "highest_NQR_line_MHz": 2.09}, "O9": {"Vzz_1e21_V_per_m2": -11.5, "asymmetry": 0.77, "isotope": "17O", "quadrupole_coupling_size_MHz": 7.14, "highest_NQR_line_MHz": 1.96}, "O10": {"Vzz_1e21_V_per_m2": -14.3, "asymmetry": 0.78, "isotope": "17O", "quadrupole_coupling_size_MHz": 8.87, "highest_NQR_line_MHz": 2.43}, "O11": {"Vzz_1e21_V_per_m2": 10.3, "asymmetry": 0.8, "isotope": "17O", "quadrupole_coupling_size_MHz": 6.35, "highest_NQR_line_MHz": 1.73}, "O12": {"Vzz_1e21_V_per_m2": -11.9, "asymmetry": 0.83, "isotope": "17O", "quadrupole_coupling_size_MHz": 7.38, "highest_NQR_line_MHz": 2.01}, "O13": {"Vzz_1e21_V_per_m2": 11.1, "asymmetry": 0.59, "isotope": "17O", "quadrupole_coupling_size_MHz": 6.88, "highest_NQR_line_MHz": 1.95}, "O14": {"Vzz_1e21_V_per_m2": 10.5, "asymmetry": 0.63, "isotope": "17O", "quadrupole_coupling_size_MHz": 6.5, "highest_NQR_line_MHz": 1.83}, "O15": {"Vzz_1e21_V_per_m2": -10.7, "asymmetry": 0.99, "isotope": "17O", "quadrupole_coupling_size_MHz": 6.6, "highest_NQR_line_MHz": 1.75}, "O16": {"Vzz_1e21_V_per_m2": -11.9, "asymmetry": 0.39, "isotope": "17O", "quadrupole_coupling_size_MHz": 7.38, "highest_NQR_line_MHz": 2.15}, "O17": {"Vzz_1e21_V_per_m2": -12.5, "asymmetry": 0.39, "isotope": "17O", "quadrupole_coupling_size_MHz": 7.76, "highest_NQR_line_MHz": 2.26}, "O18": {"Vzz_1e21_V_per_m2": -13.7, "asymmetry": 0.34, "isotope": "17O", "quadrupole_coupling_size_MHz": 8.45, "highest_NQR_line_MHz": 2.48}, "O19": {"Vzz_1e21_V_per_m2": -10.1, "asymmetry": 0.87, "isotope": "17O", "quadrupole_coupling_size_MHz": 6.25, "highest_NQR_line_MHz": 1.69}}}, "ground_state": {"method": "r²SCAN+rVV10", "program": "dft", "energy_above_hull_meV_per_atom": 118, "magnetic_order": "none"}, "notes_on_the_results": {"notes": ["Where the asymmetry is near 1, Vzz's sign and axis say little."]}, "run_times": {"this_property": ["r²SCAN+rVV10 single point with electric field gradients (59 atoms, 80 k-points): 53 s on 16 vCPUs (AMD EPYC)."]}}